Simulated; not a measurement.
{"formula": "Y2Ir4CuSi3", "space_group": "P-4m2", "property": "Bader charges", "method": {"name": "r²SCAN, with Bader's analysis of the density", "program": "our DFT code", "known_error": "In our tests on over 100 crystals, our DFT code's and VASP's mean charges of an element differed by 0.01 e in the median, and by about 0.3 e at most, in perchlorates, where our DFT code's match a calculation with all the electrons."}, "notes": ["Sites are numbered by element in the order of the structure's list, and are given only where an element's atoms differ by 0.05 e or more.", "A Bader charge is not an oxidation state: in a salt it's usually smaller, and in an alloy it also counts how the atoms share the space.", "Our own script averages the atoms' charges, and gives any maximum of the density on a bond between two like atoms of a non-metal or metalloid to those atoms.", "Electrons between the atoms, as in an electride, count as an atom's unless the density has a maximum there.", "The values leave out spin–orbit coupling."], "values": {"mean_charges_e": {"Y": 1.85, "Ir": -1.78, "Cu": 0.08, "Si": 1.12}, "charges_of_unlike_sites_e": {"Ir1": -1.58, "Ir2": -1.58, "Ir3": -1.99, "Si1": 0.78, "Si2": 1.29}, "mean_basin_volumes_Å3": {"Y": 14.3, "Ir": 23.4, "Cu": 12.0, "Si": 10.5}}, "structure": {"cell": {"a": 4.089, "c": 9.907}, "sites": [["Y", "2g", 0, 0.5, 0.2548], ["Ir", "1a", 0, 0, 0], ["Ir", "1b", 0.5, 0.5, 0], ["Ir", "2g", 0, 0.5, 0.6352], ["Cu", "1c", 0.5, 0.5, 0.5], ["Si", "1d", 0, 0, 0.5], ["Si", "2g", 0, 0.5, 0.8712]], "relaxed_in": "r²SCAN", "starting_structure": "a calculated one from the Alexandria database"}, "ground_state": {"method": "r²SCAN", "program": "our DFT code", "energy_above_hull_meV_per_atom": 38, "magnetic_order": "none"}, "run_times": {"this_property": ["Our DFT code, r²SCAN single point with Bader charges (10 atoms, 576 k-points): 65 s on 4 vCPUs (AMD EPYC)."]}}